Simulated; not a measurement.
{"formula": "Ra2CuMn(P2O7)2", "space_group": "P1", "property": "orbital make-up of the electronic states", "method": {"name": "r²SCAN+U (U = 1.7 eV on Mn), with Löwdin's projections of the states", "program": "our DFT code", "known_error": "In our tests on eleven compounds of Cr to Ni, VASP's U, which acts on other orbitals than our DFT code's, gave the d states 1 to 9 points more of the valence edge, in one made the lowest empty state another band's, and moved the d states' centre up by up to 0.4 eV and the anion's p down by up to 0.6 in the five where those were compared, while another choice of orbitals often changes a share by 10 to 60% of itself."}, "notes": ["Our DFT code projects the states on free atoms' orbitals, made orthogonal by Löwdin's method, and our own script averages over energy, so counts and shares are approximate.", "A shell's centre is the mean energy of the middle 80% of its filled states, over all its element's atoms, and its marks are the means around their 10% and 90% points. Its count includes its share of the bonds, so a formally empty shell has one too.", "Energies are from the valence-band top, and states are counted down to −12 eV. A shell may have gaps between its marks, so its centre is a mean and needn't be a level. Weight in a distant band can pull a mark far out, and the centre too.", "The U lowers the filled states of the shell that it acts on and raises the empty ones, so these figures depend on its size.", "The shares of the highest filled and the lowest empty state are means over any states that are degenerate with them. Those within 0.3 eV can differ, since a flatter band nearby can outweigh that state.", "The rest of the states lies in shells that aren't named, such as most elements' outer s, or in no orbital, as between the atoms. Most metals' empty p shells aren't projected on, so their neighbours' counts and shares take in part of that weight.", "The empty d shell of Ra is projected on for the shares, and not for the counts.", "The d shell of Ra is wide enough to take in part of the neighbours' states, so its weight in the filled states can be too high.", "The values leave out spin–orbit coupling.", "The remaining notes are on the crystal's structure and ground state.", "Nearly all the compounds of Ra from which the hull is built are copies of like elements' compounds, so a missing competing phase is likelier than usual.", "r²SCAN binds monovalent Cu in oxides too weakly against divalent Cu and the metal, by about 0.1 eV for each Cu atom in our test against measurement. So it makes Cu₂O unstable against CuO and Cu, though the real one is stable.", "r²SCAN+U can choose the wrong magnetic order, or give one to a crystal that really has none."], "caution": "Some of these results are doubtful; see the notes after them.", "structure": {"cell": {"a": 5.337, "b": 7.516, "c": 7.76, "alpha": 102.7, "beta": 91.12, "gamma": 94.13}, "sites": [["Ra", "1a", 0, 0, 0], ["Ra", "1a", 0.4154, 0.5495, 0.8603], ["Cu", "1a", 0.0161, 0.1329, 0.5315], ["Mn", "1a", 0.4061, 0.3887, 0.3356], ["P", "1a", 0.501, 0.9674, 0.3366], ["P", "1a", 0.5081, 0.039, 0.7072], ["P", "1a", 0.9167, 0.5088, 0.1485], ["P", "1a", 0.9279, 0.5864, 0.5315], ["O", "1a", 0.1127, 0.437, 0.5243], ["O", "1a", 0.1402, 0.3897, 0.1302], ["O", "1a", 0.2822, 0.1573, 0.7174], ["O", "1a", 0.2987, 0.1098, 0.3508], ["O", "1a", 0.4448, 0.8104, 0.184], ["O", "1a", 0.4825, 0.8971, 0.5177], ["O", "1a", 0.5006, 0.931, 0.8492], ["O", "1a", 0.6585, 0.5069, 0.5394], ["O", "1a", 0.6691, 0.3917, 0.1372], ["O", "1a", 0.7588, 0.154, 0.7127], ["O", "1a", 0.7643, 0.0653, 0.3389], ["O", "1a", 0.9242, 0.6275, 0.0144], ["O", "1a", 0.9464, 0.6449, 0.3416], ["O", "1a", 1.0002, 0.7537, 0.6722]], "relaxed_in": "r²SCAN+U (U = 1.7 eV on Mn)", "starting_structure": "a guess, made by putting other elements into another crystal's structure, with its cell estimated from like compounds, by learned potentials and a fit to DFT's volumes"}, "values": {"filled_shells": {"Cu 3d": {"electrons_per_atom": 9.2, "centre_eV": -2.73, "lower_mark_eV": -5.2, "upper_mark_eV": -1.4}, "Mn 3d": {"electrons_per_atom": 5.2, "centre_eV": -2.31, "lower_mark_eV": -5.1, "upper_mark_eV": -0.4}, "P 3p": {"electrons_per_atom": 1.1, "centre_eV": -6.51, "lower_mark_eV": -10.0, "upper_mark_eV": -3.4}, "O 2p": {"electrons_per_atom": 5.1, "centre_eV": -4.17, "lower_mark_eV": -7.9, "upper_mark_eV": -1.9}}, "shares_within_0.3_eV_of_the_valence_band_top_percent": {"Mn 3d": 56, "O 2p": 38, "P 3p": 1, "the rest": 5}, "shares_within_0.3_eV_of_the_conduction_band_bottom_percent": {"Cu 3d": 67, "O 2p": 25, "P 3p": 1, "the rest": 5}, "shares_of_the_highest_filled_state_percent": {"Mn 3d": 55, "O 2p": 38, "P 3p": 1, "the rest": 5}, "shares_of_the_lowest_empty_state_percent": {"Cu 3d": 68, "O 2p": 24, "P 3p": 1, "the rest": 6}}, "ground_state": {"method": "r²SCAN+U", "program": "our DFT code", "energy_above_hull_meV_per_atom": 5, "magnetic_order": "antiferromagnetic"}, "notes_on_the_results": {"notes": ["What a shell has below the lowest energy that is counted, as in the 2s bands of N, O and F, is left out, so its count can be short. That limit may run through a band here, so the marks and centres of P 3p may depend on it.", "The remaining notes are on the crystal's structure and ground state.", "The crystal has moments on Cu, which has no U, and in our tests on such compounds the gap in r²SCAN+U was typically a third of HSE06's."]}, "run_times": {"this_property": ["Our DFT code, r²SCAN+U single point with density of states, 2 runs (44 atoms, 4×4×4 k-mesh, 392-point k-mesh for the density of states, spin-polarised): 18 to 21 min each on 16 vCPUs (Intel Xeon).", "Of these, the runs added for the analysis of the shells (methods run: r²SCAN+U) used 4.9 vCPU-hours.", "Of these, the runs added for the analysis of the band edges (methods run: r²SCAN+U) used 5.7 vCPU-hours.", "A calculation may also rest on runs that weren't added for it."]}}